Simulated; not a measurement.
{"material": "amorphous Ni₆₄Ir₁₈P₁₈", "nominal_atomic_percent": {"Ir": 18.0, "Ni": 64.0, "P": 18.0}, "how_its_cells_were_made": "The learned potential PET-MAD-S 1.6 cooled 6 melts of about 100 atoms (starting temperature 1700 to 1900 K) at 19 to 21 K/ps, with its pressure corrected to DFT's, to 45% of their starting temperature, and then to 300 K in a few ps. VASP, in r²SCAN at one k-point, without spin, then relaxed each glass's atoms and volume at 0 K. So fast a quench leaves more disorder than a real glass has, and the composition may really crystallise or unmix.", "cell": "Number 2 of 6. One cell's values scatter about the glass's.", "atoms_in_the_cell": {"Ir": 18, "Ni": 64, "P": 18}, "structure": {"method": "A learned potential's quench, relaxed in r²SCAN by VASP.", "cubic_cell_side_angstrom": 10.514, "positions_angstrom": {"Ir": [[2.48, 7.02, 8.88], [1.47, 10.02, 3.47], [3.99, 8.03, 0.43], [3.45, 7.12, 6.35], [6.6, 9.09, 10.12], [8.3, 1.18, 1.64], [4.49, 2.54, 7.26], [1.59, 9.55, 6.14], [3.16, 4.12, 0.68], [0.41, 5.51, 3.15], [9.68, 8.26, 6.29], [2.05, 7.51, 2.29], [5.81, 6.0, 7.27], [5.55, 2.4, 4.62], [0.55, 3.91, 7.03], [0.16, 1.8, 8.74], [0.36, 1.46, 6.07], [8.49, 4.93, 1.03]], "Ni": [[8.31, 7.56, 1.03], [9.7, 2.74, 0.24], [2.73, 9.44, 9.08], [2.04, 9.68, 0.99], [6.87, 6.29, 2.74], [4.71, 3.0, 2.28], [7.51, 7.17, 5.85], [0.41, 0.99, 1.48], [4.84, 2.31, 10.42], [8.09, 9.55, 2.98], [9.9, 10.32, 7.6], [0.19, 10.03, 10.01], [2.24, 3.14, 8.78], [1.9, 5.25, 5.3], [4.32, 6.12, 2.23], [4.64, 5.91, 9.66], [8.56, 2.87, 4.93], [0.92, 6.57, 6.94], [10.3, 8.75, 2.05], [9.88, 1.05, 3.73], [3.65, 1.09, 3.69], [3.05, 4.93, 7.51], [4.13, 0.43, 5.84], [4.81, 8.11, 8.47], [0.7, 8.51, 8.26], [1.43, 3.15, 2.43], [2.31, 1.01, 9.84], [5.66, 0.79, 2.14], [2.97, 1.51, 1.48], [4.56, 4.55, 5.6], [7.13, 3.45, 2.78], [6.37, 4.23, 8.96], [3.68, 8.9, 4.25], [7.52, 9.93, 7.7], [0.57, 4.81, 0.72], [8.91, 4.06, 8.96], [4.84, 0.19, 8.28], [2.41, 1.04, 7.46], [5.9, 4.72, 0.91], [8.9, 7.34, 3.75], [3.15, 4.41, 3.5], [8.54, 0.65, 9.58], [6.72, 3.49, 6.72], [0.92, 7.56, 4.59], [0.63, 5.39, 8.95], [5.26, 6.76, 4.59], [7.14, 4.99, 4.89], [5.61, 8.58, 2.39], [8.96, 8.33, 9.07], [4.38, 10.48, 0.15], [7.29, 2.91, 0.16], [6.6, 1.83, 8.62], [6.02, 10.26, 4.32], [6.4, 1.0, 6.43], [0.47, 7.48, 0.06], [8.81, 6.22, 7.68], [9.56, 3.22, 2.59], [0.43, 3.5, 4.59], [8.6, 1.9, 7.29], [8.5, 0.15, 5.49], [2.68, 2.82, 5.6], [5.68, 8.84, 6.26], [9.65, 5.6, 5.42], [7.17, 6.39, 9.58]], "P": [[4.26, 3.91, 9.08], [1.58, 1.71, 4.04], [7.01, 7.88, 7.91], [7.47, 1.3, 3.79], [3.86, 9.91, 2.25], [5.39, 4.63, 3.53], [6.82, 8.23, 4.15], [1.32, 2.68, 0.27], [9.9, 9.3, 4.24], [6.44, 0.84, 0.06], [3.06, 6.63, 4.12], [3.61, 9.31, 7.09], [9.37, 6.2, 9.87], [6.03, 7.0, 0.81], [8.76, 4.16, 6.8], [2.33, 6.2, 0.47], [8.88, 9.62, 0.66], [8.72, 5.08, 3.37]]}}, "density": {"method": "The volume that VASP's r²SCAN gave after the learned potential's quench.", "known_error": "Against 31 measured amorphous metals it was 3% high on average, and its root-mean-square error in a change was 9%.", "g_per_cm3": 11.1}, "resistivity": {"method": "Calculated by the Kubo–Greenwood formula, in r²SCAN without spin, by our plane-wave PAW DFT code, at 500 eV on a shifted 3×3×3 mesh. The formula's delta function is broadened to a half-width of 0.1 eV at 1/e of its height. The conductivity is averaged over the axes. The structure is VASP's relaxed one, with no thermal motion, so the temperature enters only by the Fermi function. Spin–orbit coupling, localisation beyond the cell, and a real sample's impurities, voids and surfaces are left out.", "known_error": "It narrowly missed our bar on 93 measured amorphous metals with under 40% of Mn, Fe and Co. It was about 10% low on average, and the root-mean-square error of the logarithm was 26% (32% among films), against 53% for one constant. By a split made afterwards, the 71 that are based on transition metals give 21% against 28%, with 83% of clearly different pairs in the right order, where our bar is 85%. All ten that measure over 300 µΩ cm came out at 0.4 to 0.7 of that. Only one of the 93 held nitrogen, and none was a boride or phosphide of an early transition metal.", "at_300_k_microohm_cm": 122.0, "at_other_broadenings_microohm_cm": {"0.05 eV": 119.0, "0.2 eV": 123.0, "0.4 eV": 122.0}, "notes_on_the_results": {"cautions": ["Among the checked alloys that were calculated at 100 to 200 µΩ cm, one constant did as well as this method (22%), so a small difference from another such alloy may not be real."]}}, "density_of_states": {"method": "Our sums over the same levels, in r²SCAN without spin, by our plane-wave PAW DFT code, each broadened by exp(−x²/s²) with s = 0.15 eV, and counting both spins.", "known_error": "It wasn't checked against measurements. A measured Sommerfeld coefficient is larger than the bare one, by the electrons' coupling to vibrations and spins.", "at_the_fermi_level_per_ev_and_atom": 0.95}, "run_times": ["r²SCAN ground state and Kubo–Greenwood sums in our DFT code (100 atoms): 182 s on 16 vCPUs (AMD EPYC)."]}